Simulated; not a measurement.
{"formula": "CaFeSi2O6", "space_group": "C2/c", "property": "the elastic constants, and the bulk, shear and Young's moduli", "method": {"name": "small strains, starting from the crystal as relaxed in BEEF-vdW", "program": "VASP 6.6.1", "run_in": "BEEF-vdW", "as_run": ["VASP strained the relaxed crystal, in BEEF-vdW."], "by_quantity": ["bulk modulus: BEEF-vdW, Hill's mean"], "in_general": "The cell is strained slightly along each independent direction, its atoms are relaxed, and the elastic constants are read from the stresses, in the ground state's own method and magnetic order. The moduli are Hill's means for a dense polycrystal at 0 K. They say how a perfect crystal gives at first, and nothing of when it yields or breaks. Our DFT code, VASP or ABINIT gives the forces and stresses, and our own scripts fit the constants to them. Outside our DFT code they also relax the atoms, and they correct VASP's stress for its cutoff."}, "notes": ["VASP strained the relaxed crystal, in BEEF-vdW."], "values": {"bulk_modulus_in_GPa": 97, "shear_modulus_in_GPa": 47, "Young's_modulus_in_GPa": 121}, "structure": {"cell": {"a": 10.022, "b": 9.088, "c": 5.284, "beta": 104.33}, "sites": [["Ca", "4e", 0, 0.2004, 0.25], ["Fe", "4e", 0, 0.5879, 0.25], ["Si", "8f", 0.2113, 0.0936, 0.7668], ["O", "8f", 0.1221, 0.4067, 0.1551], ["O", "8f", 0.1345, 0.2461, 0.6741], ["O", "8f", 0.1506, 0.0211, 0.0095]], "relaxed_in": "BEEF-vdW", "starting_structure": "a measured one from the Crystallography Open Database"}, "notes_on_the_results": {"notes": ["Elastic constants in GPa (atoms relaxed under strains of about 1%, x along a and y in the plane of a and b): C₁₁ = 195, C₁₂ = 77.2, C₁₃ = 59.0, C₂₂ = 140, C₂₃ = 49.7, C₃₃ = 219, C₄₄ = 41.9, C₅₅ = 40.8, C₆₆ = 43.0, C₁₅ = 19.6, C₂₅ = 13.9, C₃₅ = 24.6, C₄₆ = −10.4.", "A polycrystal, by Hill's mean: bulk modulus 97.2 GPa, shear modulus 46.9 GPa, Young's modulus 121 GPa, Poisson's ratio 0.29."]}, "run_times": {"this_calculation": ["The learned potential PET-OMat, finite-difference Hessian to precondition DFT's relaxation, 9 runs (20 atoms): 9 to 14 s each on 4 vCPUs (AMD EPYC), summing to 1.9 min.", "VASP, BEEF-vdW relaxation in a fixed cell for the elastic constants, 9 runs (20 atoms, 704 k-points, spin-polarised): from 88 min (3 steps) to 6.5 h (8 steps) on 32 vCPUs, summing to 32 h.", "VASP, BEEF-vdW single point for the elastic constants (20 atoms, 704 k-points, spin-polarised): 1.7 h on 32 vCPUs (AMD EPYC).", "Together these used 1074 vCPU-hours."]}}